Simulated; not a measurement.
{"formula": "ScPd2Al3", "space_group": "P6/mmm", "property": "optical response and colour of a metal", "method": {"name": "r²SCAN", "program": "dft", "known_error": "In our tests on 21 metals, its reflectance near 633 nm missed the measured one by 4 percentage points in the median, but by 19 to 28 in copper, TiN and AuAl₂, and in an earlier test by 38 in VN."}, "notes": ["The spectrum is that of independent particles, without local fields or spin–orbit coupling. The free electrons' damping isn't calculated, but taken as 0.1 eV. The transitions between bands are smeared by 0.1 eV, and their lifetimes, which would smooth peaks and dips, are left out.", "A reflectance is a flat surface's at normal incidence, and the colour is that of its mirror reflection in daylight. They and ε are means over polarisations. The film is free-standing and has that mean ε, and the sunlight is AM1.5G. The sphere is far smaller than the wavelength, and a value for a range is a mean over photon energy. The dip is the lowest clear local minimum from 390 to 750 nm, and its place is only rough.", "The lowest plasmon is taken as the first energy at which ε₁ rises through zero with an ε₂ under 2, or under 5 if that zero is sharp. The strongest peak of energy loss can lie far higher. Over 8 eV ε₁ often grazes zero, so the plasmon can be many eV wide, and another zero could have counted. Its energy hasn't been tested against measurement."], "values": {"unscreened_plasma_energy_of_free_electrons_eV": 5.08, "least_unscreened_plasma_energy_over_polarisations_eV": 4.79, "polarisation_of_plasmon_and_onset": "along c", "lowest_plasmon_eV": 16.64, "interband_onset_eV": null, "reflectance_percent": {"450 nm": 43, "550 nm": 39, "633 nm": 44, "650 nm": 46}, "permittivity_at_633_nm": {"ε1": 0.57, "ε2": 11}, "dip_in_reflectance": {"wavelength_nm": 500, "reflectance_percent": 35}, "interband_ε2": {"0.5 eV": 75, "0.75 eV": 34, "1 eV": 23, "1.25 eV": 13, "1.5 eV": 11, "2 eV": 11, "3 eV": 14, "5 eV": 7.0}, "colour_CIELAB": {"L*": 69, "a*": 7, "b*": -2, "C*": 7}, "sunlight_absorbed_by_an_opaque_piece_percent": 43, "daylight_through_a_10_nm_film_percent": 40, "width_of_hyperbolic_range_eV": 0.0, "absorption_of_a_small_sphere_in_water_um2_per_um3": {"400 to 700 nm": 17, "700 to 1350 nm": 8.3}, "mean_interband_ε2_from_800_to_2500_nm": 28}, "structure": {"cell": {"a": 5.246, "c": 4.177}, "sites": [["Sc", "1a", 0, 0, 0], ["Pd", "2c", "1/3", "2/3", 0], ["Al", "3g", 0.5, 0, 0.5]], "relaxed_in": "r²SCAN", "starting_structure": "a calculated one from the Alexandria database"}, "ground_state": {"method": "r²SCAN", "program": "dft", "energy_above_hull_meV_per_atom": 47, "magnetic_order": "none"}, "notes_on_the_results": {"notes": ["The free electrons' plasma energy is 5.08 eV (4.8 across c and 5.6 along c). The plasmon is given for light polarised along c, where the crystal conducts best. That polarisation's ε₁ first rises through zero at 1.55 eV, but with an ε₂ of 11 that is too damped to count as a plasmon. The lowest zero that is sharp, or has little loss, is the plasmon at 16.64 eV.", "Up to 8 eV, the mean ε₂ of the transitions between bands has local peaks of 75 at 0.5 eV, 16 at 3.9 eV and 5.5 at 6.8 eV. For light polarised along c, the ε₂ of the transitions between bands is already over 1 at 0.3 eV, the lowest energy that is looked at, so no onset is given. A clear window, in which it stays under 1 just above the plasmon, is looked for only where the plasmon lies under 5 eV.", "At 633 nm, by axis, ε is −1.1 + 8.1i across c and 3.9 + 18i along c. Depending on the polarisation, it reflects 42% across c and 48% along c, a contrast of 7 points by the unrounded values.", "Between 0.5 and 5 eV, a small sphere of it in water absorbs with its most prominent peak at 1.91 eV, where its cross-section for each volume is 19 μm² per μm³ and ε is −2.0 + 8.1i for the polarisation that absorbs most. By 5 eV that cross-section has risen further, to 79. The sphere's plasmon needs ε₁ near −3.5 and a small ε₂.", "From 1.55 eV to 2.02 eV, ε₁ is negative for one polarisation and positive for another, and that is the widest of several such stretches. But to count as hyperbolic it has to be larger in size than ε₂ in both, and no such range is 0.05 eV wide. Within that stretch it comes nearest at 1.80 eV, where ε is −4.2 + 8.6i across c and 5.8 + 14i along c."]}, "run_times": {"this_property": ["r²SCAN single point with independent-particle optics (6 atoms, 891 k-points, 76 bands, k·p interpolation between the k-points): 49 s on 4 vCPUs (AMD EPYC)."]}}